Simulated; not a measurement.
{"formula": "La2ScPd3Sn4", "space_group": "P-4m2", "property": "relaxed structure and formation energy", "method": {"name": "r²SCAN", "program": "dft", "known_error": "On alloys and other crystals with few anions or none in our tests, it missed measured formation enthalpies by 0.05 eV per atom and volumes by 1.5% on average. Its competing phases and elements may have used any of our builds. Put on one zero, their energies agreed within 0.13 meV per atom in nine of ten, but about one magnetic run in fifty ended in another state."}, "notes": ["A learned potential took the relaxation's first steps, and DFT finished it. No distortion of lower symmetry was looked for, except any that an order of spins or orbitals brings, so the crystal may be unstable against one.", "The values with spin–orbit coupling rest on a further run, with no atom moved. All the others leave it out.", "The hull is built from a list of measured and predicted phases of these elements, in the same method. Most of those were relaxed by a learned potential and then loosely by DFT, which in a few left the potential's cell as it was.", "In our tests the cohesive energies of 22 transition metals missed by 0.4 eV per atom on average, and a compound carries its elements' errors in proportion.", "The states at the Fermi level are averaged over about 0.1 eV.", "A label such as Pd1 counts that element's sites, in the structure's order.", "Our list of phases has no other structure of this formula, so none was compared.", "r²SCAN puts grey tin, the reference for Sn, about 0.1 eV per atom too far below white tin, the metal (against the real difference in Mehl et al., arXiv:2010.07168). So a metal's formation energy can be about 0.1 eV too high for each Sn atom, as our fit to measured intermetallics also finds, with a wide scatter. That changes its energy above the hull only where elemental Sn is a competing phase."], "structure": {"cell": {"a": 4.458, "c": 11.941}, "sites": [["La", "2g", 0, 0.5, 0.2612], ["Sc", "1a", 0, 0, 0], ["Pd", "1b", 0.5, 0.5, 0], ["Pd", "2g", 0, 0.5, 0.6285], ["Sn", "1c", 0.5, 0.5, 0.5], ["Sn", "1d", 0, 0, 0.5], ["Sn", "2g", 0, 0.5, 0.8508]], "relaxed_in": "r²SCAN", "before_relaxation": {"source": "a calculated one from the Alexandria database", "space_group": "P-4m2", "cell": {"a": 4.477, "c": 11.983}, "sites": [["La", "2g", 0, 0.5, 0.2597], ["Sc", "1a", 0, 0, 0], ["Pd", "1b", 0.5, 0.5, 0], ["Pd", "2g", 0, 0.5, 0.6297], ["Sn", "1c", 0.5, 0.5, 0.5], ["Sn", "1d", 0, 0, 0.5], ["Sn", "2g", 0, 0.5, 0.8514]]}}, "values": {"formation_energy_eV_per_atom": -0.851, "energy_above_hull_meV_per_atom": 49, "cohesive_energy_eV_per_atom": 4.57, "band_gap_eV": 0.0, "states_at_fermi_level_per_eV_per_atom": 0.4, "unenhanced_sommerfeld_coefficient_mJ_per_K2_per_mol_of_atoms": 0.95, "density_g_per_cm3": 7.82, "volume_Å3_per_atom": 23.73, "magnetic_order": "none", "formation_energy_with_spin_orbit_eV_per_atom": -0.85, "band_gap_with_spin_orbit_eV": 0.0, "states_at_fermi_level_with_spin_orbit_per_eV_per_atom": 0.4, "dimensions_of_bonding": 3, "is_polar": false, "nearest_neighbours_Å": {"Pd–Sn": 2.65, "Sc–Sn": 2.85, "La–Pd": 3.42}, "neighbours": {"La": "6 Pd (4 at 3.42 and 2 at 3.83 Å), 8 Sn (4 at 3.42 and 4 at 3.62 Å) and 2 Sc at 3.83 Å", "Sc": "4 Sn at 2.85 Å, 4 Pd at 3.15 Å and 4 La at 3.83 Å", "Pd1": "4 Sn at 2.85 Å, 4 Sc at 3.15 Å and 4 La at 3.83 Å", "Pd2": "5 Sn (1 at 2.65 and 4 at 2.71 Å) and 4 La at 3.42 Å", "Sn1 and Sn2": "4 Pd at 2.71 Å, 4 Sn at 3.15 Å and 4 La at 3.62 Å [distorted cuboctahedron]", "Sn3": "3 Pd (1 at 2.65 and 2 at 2.85 Å), 2 Sc at 2.85 Å and 4 La at 3.42 Å"}, "lowest_mixture_of_other_formulas": [{"formula": "La3Pd4Sn6", "space_group": "Pnma", "share_of_atoms": 0.371, "formation_energy_eV_per_atom": -0.867, "structure_is_from": "the Materials Project"}, {"formula": "ScPdSn", "space_group": "P-62c", "share_of_atoms": 0.3, "formation_energy_eV_per_atom": -0.879, "structure_is_from": "the Materials Project"}, {"formula": "LaPdSn", "space_group": "P-62m", "share_of_atoms": 0.171, "formation_energy_eV_per_atom": -0.985, "structure_is_from": "the Materials Project"}, {"formula": "La4Pd2Sn5", "space_group": "C2/m", "share_of_atoms": 0.157, "formation_energy_eV_per_atom": -0.923, "structure_is_by_analogy": true}], "energy_above_that_mixture_meV_per_atom": 49}, "notes_on_the_results": {"notes": ["The formation energy is relative to double hcp La, hcp Sc (ferromagnetic in r²SCAN, unlike the real metal; the moments lower that metal by about 40 meV per Sc atom), fcc Pd (ferromagnetic in r²SCAN, unlike the real metal; the moments lower that metal by about 10 meV per Pd atom) and grey Sn.", "No lower state came from starting with parallel spins."]}, "run_times": {"relaxation_and_ground_state": ["The learned potential PET-MAD, first guess at the structure, which DFT may not use (10 atoms): 14 s on 4 vCPUs (Intel Xeon).", "r²SCAN single point, 5 runs (10 atoms): from 14 s (128 k-points, light settings) to 30 s (384 k-points) on 4 vCPUs (AMD EPYC), summing to 1.8 min.", "r²SCAN relaxation (10 atoms, 196 k-points, 5 steps): 16 s on 16 vCPUs (AMD EPYC).", "r²SCAN single point with band energies (10 atoms, 196 k-points, bands at 111 k-points): 14 s on 16 vCPUs (AMD EPYC).", "r²SCAN single point with density of states (10 atoms, 147 k-points, 1,176-point k-mesh for the density of states): 15 s on 16 vCPUs (AMD EPYC).", "r²SCAN+SOC single point with density of states (10 atoms, 147 k-points, 1,176-point k-mesh for the density of states): 57 s on 16 vCPUs (AMD EPYC).", "Together these used 35 vCPU-minutes."]}}